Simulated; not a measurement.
{"material": "amorphous Si₆₆N₂₆C₈ at 2.588 g/cm³", "nominal_atomic_percent": {"C": 8.0, "N": 26.0, "Si": 66.0}, "how_its_cells_were_made": "Learned potentials (NEPs) cooled 6 melts of about 100 atoms (starting temperature 3300 to 4100 K) at 7.5 to 35 K/ps, at the stated density. Of several coolings of each, the amorphous one of lowest energy was annealed by the learned potential PET-MAD. The amorphous ones were 5 from NEP89 and 1 from the NEP fitted to PBEsol. VASP, in r²SCAN+rVV10 without spin, then relaxed each glass's atoms at 0 K. Springs hindered gas molecules from forming while it was hot. The density is an input. So fast a quench leaves far more dangling bonds than a real film has, and the composition may really crystallise or unmix.", "cell": "Number 2 of 6. One cell's values scatter about the glass's.", "atoms_in_the_cell": {"C": 8, "N": 26, "Si": 66}, "structure": {"method": "A learned potential's quench, last relaxed in r²SCAN+rVV10 by our DFT code.", "cubic_cell_side_angstrom": 11.408, "positions_angstrom": {"C": [[0.35, 1.33, 11.17], [2.28, 10.62, 7.94], [8.02, 4.23, 8.89], [5.48, 3.05, 2.06], [8.96, 5.38, 8.67], [2.36, 8.3, 10.02], [6.42, 2.4, 10.54], [3.47, 7.54, 9.78]], "N": [[4.02, 6.28, 7.38], [1.99, 1.89, 8.94], [10.89, 7.28, 9.67], [5.13, 0.35, 0.86], [0.36, 9.9, 10.38], [3.32, 2.45, 0.02], [5.44, 7.62, 0.27], [0.02, 4.97, 2.62], [8.32, 9.5, 8.73], [1.0, 4.1, 0.47], [9.83, 5.67, 0.34], [0.92, 7.05, 0.74], [7.09, 4.83, 0.36], [8.99, 0.38, 10.37], [8.39, 3.78, 2.55], [9.42, 3.06, 0.01], [2.9, 11.2, 10.68], [7.68, 1.2, 1.35], [7.94, 7.43, 10.39], [7.19, 9.96, 0.04], [6.41, 11.33, 8.97], [4.12, 5.13, 0.52], [5.88, 8.59, 8.34], [5.41, 5.35, 9.6], [11.35, 3.71, 9.2], [2.72, 4.54, 9.53]], "Si": [[1.9, 4.17, 6.24], [4.56, 2.61, 7.46], [9.3, 2.72, 5.82], [5.95, 6.33, 3.39], [10.84, 0.96, 5.52], [0.26, 1.14, 1.78], [0.82, 9.61, 7.16], [6.68, 4.25, 10.16], [4.36, 3.49, 3.57], [10.78, 11.4, 10.13], [0.8, 3.41, 2.32], [7.44, 8.01, 8.78], [8.77, 4.37, 4.19], [1.61, 3.55, 8.59], [9.67, 7.82, 3.85], [4.58, 6.39, 10.77], [9.56, 7.97, 6.25], [2.2, 1.36, 10.59], [6.78, 9.96, 3.42], [2.29, 7.41, 1.92], [5.69, 3.24, 5.51], [5.03, 2.05, 0.49], [9.41, 6.48, 10.19], [7.75, 10.63, 9.91], [8.01, 2.79, 7.84], [2.24, 11.15, 2.55], [2.87, 4.12, 11.23], [10.34, 4.41, 7.94], [6.71, 11.13, 1.32], [1.63, 8.3, 5.39], [7.33, 1.65, 4.87], [1.75, 0.91, 5.29], [4.73, 8.87, 3.5], [4.16, 4.83, 8.46], [7.12, 8.2, 0.33], [0.1, 5.66, 6.31], [3.01, 6.24, 5.91], [0.64, 8.12, 10.72], [11.3, 7.56, 7.91], [4.21, 8.54, 1.21], [5.69, 4.81, 1.48], [0.04, 5.62, 1.0], [7.24, 2.39, 2.58], [2.03, 10.08, 9.68], [1.19, 9.07, 3.16], [8.84, 10.02, 7.1], [9.99, 0.23, 3.33], [3.66, 9.83, 6.99], [6.22, 1.64, 8.85], [6.93, 5.28, 5.37], [8.12, 6.43, 7.24], [4.31, 7.87, 8.11], [10.66, 11.29, 7.59], [3.07, 10.22, 4.71], [8.69, 4.41, 0.91], [7.61, 7.89, 2.68], [2.22, 2.89, 4.19], [3.63, 5.89, 3.61], [7.15, 10.82, 5.64], [8.25, 1.75, 11.21], [10.63, 5.71, 4.04], [10.44, 9.5, 2.47], [5.81, 10.27, 7.69], [11.1, 3.05, 10.84], [2.54, 1.05, 7.52], [3.72, 10.76, 0.76]]}}, "density": {"method": "It's an input.", "g_per_cm3": 2.59}, "pressure": {"method": "The static pressure at that density, in r²SCAN+rVV10 by our DFT code.", "known_error": "It was within 1.5 GPa of VASP's in 19 films. It depends on the quench, and isn't a prediction of a deposited film's stress.", "gpa": -5.0}, "thermal_conductivity": {"method": "Calculated by the harmonic theory of Allen and Feldman, in r²SCAN+rVV10 without spin, by our plane-wave PAW DFT code. That relaxed the cell's atoms again at its volume, to 0.003 eV/Å, and found its force constants by perturbation theory, at 500 eV and the k-point (¼, ¼, ¼). They were interpolated to 4×4×4 wavevectors. The long-ranged forces of the Born charges are left out in this cell, where the filled and empty levels at that k-point, which may be a defect's, lie within 0.5 eV, and the levels there are smeared by 0.05 eV. A mode's diffusivity sums its couplings to the others by the heat flux, and we gave that sum's delta function a Gaussian's standard deviation of 1.3 meV, which is four spacings of the lower half of the modes. The modes have Bose–Einstein statistics, and the structure is frozen at every temperature. Anharmonicity, the long free paths of sound waves, any electrons' heat and a film's interfaces are left out.", "known_error": "It failed its check, and can read far too low. For 17 films of silicon nitride, silicon and carbon at room temperature, it gave a median 0.7 of the measured value, and 0.4 to 1.0 for eight in ten. It told them apart no better than one constant does. Hydrogenated silicon came out at a third of the measured value, and a bulk diamond-like carbon at under a tenth. Three carbon films read 0.8 to 1.5 at room temperature, and 0.4 to 0.9 at 100 K.", "cautions": ["Some of these results are doubtful; see the notes after them."], "at_300_k_w_per_m_k": 0.893, "along_x_y_and_z_at_300_k_w_per_m_k": [0.835, 0.993, 0.851], "by_temperature_w_per_m_k": {"100 K": 0.428, "150 K": 0.626, "200 K": 0.755, "250 K": 0.838, "300 K": 0.893, "400 K": 0.959, "500 K": 0.994, "600 K": 1.01}, "notes_on_the_results": {"cautions": ["In this cell, halving or doubling the Gaussian changes the value at 100 K by 11%."]}}, "run_times": ["r²SCAN+rVV10 relaxation, perturbation theory and Allen–Feldman sums in our DFT code (100 atoms): 559 s on 16 vCPUs (AMD EPYC)."]}